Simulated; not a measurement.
{"defect": "Al in place of Ga", "passivant": "H", "place": "6.4 Å into the amorphous InGaZnO₄ from interface 1, amorphous InGaZnO₄ under amorphous SiO₂", "stack": "amorphous SiO₂ on amorphous InGaZnO₄", "series": ["H beside Al on the Ga site of amorphous InGaZnO₄ in a stack of amorphous SiO₂ on amorphous InGaZnO₄, by its depth at interface 1, amorphous InGaZnO₄ under amorphous SiO₂"], "model": "The clean cell has 245 atoms and is 11.0 × 11.0 Å in the plane. It repeats 14 Å of amorphous InGaZnO₄ and 12 Å of amorphous SiO₂, with no vacuum. The periodic stack has 14 Å of amorphous InGaZnO₄ and 12 Å of amorphous SiO₂, with two abrupt interfaces and no hydrogen. Both glasses were melted and quenched together, with walls to keep their cations from mixing, on the learned potential NEP89, and then annealed on the learned potential PET-MAD, while a restraint kept the layers from polarising along the normal. This one was chosen from 8 that r²SCAN relaxed, by their energies, gaps, built-in fields and odd coordinations. r²SCAN aged it by keeping whichever of 644 local disturbances lowered it, and relaxed its atoms and its period at a fixed area. The disorder of so small a cell leaves a built-in field of about 0.6 V/nm in the amorphous SiO₂, in r²SCAN. It is one model of many possible local structures.", "method": "Plane-wave PAW DFT in our DFT code, with waves that fade out about a cutoff of 510 eV and end at 561, the one k-point (¼, ¼, ¼) and 0.01 eV of Gaussian smearing. The meta-GGA r²SCAN and the screened hybrid HSE06 each relaxed all the atoms, at a fixed lattice. The learned potential PET-MAD, which knows no charge, relaxed 44 starts of the bare defect and 80 with the passivant, and proposed their forms. Rough neutral single points, and then the relaxed states' orbitals, suggested which charges could be stable with the Fermi level between about -0.3 and 2.9 eV on HSE06's scale below. No charge past ±4 was tried, nor past ±2 in a cell that differs from the clean one only by an O atom or an added H. r²SCAN relaxed the likeliest forms, and any that were built by rule, with the charge 0 or −1 when bare and +1 or 0 with the passivant. In each charge that the bare defect or the passivated one held, it also relaxed any new form among the lowest two that another learned potential found from those forms and 32 or more distortions. For the bare and the passivated defect that search had two rounds, whose starts and forms are counted together, repeats included. The second had more and other distortions, and handed up to twice as many forms to r²SCAN. HSE06 relaxed the lowest of them, and further starts. Each charge's lowest state was then solved again with a free spin and a search for lower electronic states. A charge counts only if it stays at the defect, and its periodic images are removed by this study's own solution of Komsa and Pasquarello's model for layered dielectrics. The single points are only of the charges that HSE06 holds. So small a cell can't show a shallow level. A layer's band edges are calculated apart, in the same functional on a k-mesh, and lined up by the potential at its inner atoms. They are the bulk material's, and lack a thin layer's confinement, though a monolayer's are those of the lone sheet. A crystal's have r²SCAN's shift from spin–orbit coupling, which nothing else has, and a glass's lie in the tails of its bands. No energy has vibrations or temperature.", "known_errors": "Against 10 measured activation energies of H₂'s reaction with dangling bonds and of the H's loss, with zero-point terms, HSE06 was 0.35 eV off on average (16% of their size). That missed our marks, but beat predicting no change between like cases. The others' mean misses were: HISS 0.36 eV (17%), r²SCAN 0.39 eV (18%). At the Si and Ge of a channel, its barriers counted from H₂ in the gas were on average 0.33 eV too low (21%), and its energies to free an H atom 0.48 eV too high (18%). Some of the measured barriers count from H₂ dissolved in the oxide, which could move that first error by 0.1 eV (6%) either way. Those are all in Si, SiGe, SiC or SiO₂, and no other material's, passivant's or step's energy was checked. r²SCAN's anharmonic X–H stretches were on average 2.6% from 12 measured ones, some of them on free surfaces. That failed our check, as it did no better between like cases than predicting no change. Against 10 measured levels of dangling bonds at Si and SiC under SiO₂, HSE06 was 0.58 eV off on average (28% of the gap). That failed our check, as it did no better between like cases than predicting no change. On Si its +1/0 levels were on average 0.31 eV too low (28%), and its 0/−1 levels 0.13 eV too high (12%). On SiC those of a C adatom over a second-layer C, which may not be the measured centre, were 2.01 eV too high (62%). Against 46 measured levels of main-group defects in bulk crystals, placed in the middle of such stacks' channels, HSE06 gave a value for 43, and was 0.13 eV off on average (7% of the gap). That missed our marks, but beat predicting no change between like cases. Against 24 measured levels of transition metals placed likewise, HSE06 was 0.18 eV off on average (13% of the gap). That passed our check. Against 9 measured levels in insulators, which are less surely assigned, HSE06 gave a value for 7, and was 0.54 eV off on average (8% of the insulator's calculated gap), mostly too low. That missed our marks, but beat predicting no change between like cases. Against 36 measured valence offsets at insulators, HSE06 was 0.73 eV off on average (36% of their size), mostly too low. That missed our marks, but beat predicting no change between like cases. HSE06's isotropic hyperfine couplings were a median of 22% from 9 measured ones. That missed our marks, but beat predicting no change between like cases. This stack's HSE06 barrier for holes from amorphous InGaZnO₄ into amorphous SiO₂, as a mean over its interfaces, is 0.81 eV (51%) under one laboratory's measurement. A 4×4 k-mesh moved r²SCAN's formation energies of seven defects by up to 0.03 eV (about 1%) in a stack on Si that is 12 Å wide, and a Si vacancy's by 0.18 eV (about 5%) in one of 11 Å. The search for forms had one round unless the method says two, and it can miss a lower one, above all in a glass. After one round, a harder search put some charge over 0.1 eV lower in r²SCAN in 18 of 70 random defects, by 0.55 eV on average (19% of those formation energies) and up to 1.3. After two, a third round did so in 8 of 50 others, by 0.47 eV on average (23% of those formation energies) and up to 1.0. A state with fewer than two unpaired electrons had our DFT code's light search for lower electronic states, and its standard one lowered none of 180 such states. In 139 defects, VASP's r²SCAN levels on the same structures differed by 0.02 eV on average (0.8% of the first layer's HSE06 gap). In 73 cases drawn at random, a wider search from another seed found a passivated form over 0.1 eV lower in r²SCAN for 21, by up to 3.44 eV (74% of its binding energy). In 69 cases, VASP's r²SCAN binding energy on the same structures differed by 0.03 eV on average (0.5%).", "notes": ["The lone interstitial: In HSE06's charge +1 it brings the new bonds Zn45–O140 and O225–H246.", "Bare: None of the other charges that were tried gave HSE06 a deep level in that range. This cell can't show a shallow level.", "With the passivant: Other charges were tried only in r²SCAN, which gave none that HSE06 took up. This cell can't show a shallow level."], "conventions": "Edges, levels and orbitals count from each functional's own valence edge of amorphous InGaZnO₄, where that layer comes nearest to the bare defect, though a lone interstitial inside that layer counts from the edge at its own place. A built-in field makes that edge vary with depth, which moves any energy that changes the charge. A binding energy is what it takes to remove the passivant, and a reaction energy is negative where passivation gives energy off. An energy at an edge or at mid-gap has the Fermi level there in amorphous InGaZnO₄, and each defect in its lowest held charge. Atoms keep their numbers in the clean stack, added ones follow those, and z runs across the layers. Each near atom is at its periodic image nearest the defect, so a bond may cross the cell's edge. An IAO charge is an atom's charge in our DFT code's intrinsic atomic orbitals.", "band_edges_eV": {"HSE06": {"amorphous InGaZnO₄": {"valence": 0.0, "conduction": 2.62}, "amorphous SiO₂": {"valence": -0.36, "conduction": 7.12}}, "HISS": {"amorphous InGaZnO₄": {"valence": 0.0, "conduction": 3.55}, "amorphous SiO₂": {"valence": -0.48, "conduction": 8.07}}, "TASK": {"amorphous InGaZnO₄": {"valence": 0.0, "conduction": 2.47}, "amorphous SiO₂": {"valence": -0.55, "conduction": 7.95}}, "r²SCAN": {"amorphous InGaZnO₄": {"valence": 0.0, "conduction": 1.51}, "amorphous SiO₂": {"valence": -0.35, "conduction": 6.01}}}, "binding_energy_eV": {"against a free H atom": {"at the valence edge": {"HSE06": 5.54, "HISS": 6.11, "r²SCAN": 4.65}, "at mid-gap": {"HSE06": 4.22, "HISS": 4.33, "r²SCAN": 3.89}, "at the conduction edge": {"HSE06": 2.91, "HISS": 2.55, "r²SCAN": 3.14}}, "against interstitial H, as found at one place 6.0 Å into the amorphous InGaZnO₄": {"at the valence edge, where HSE06 gives that the charge +1": {"HSE06": 0.02, "r²SCAN": 0.03}, "at mid-gap, where HSE06 gives that the charge +1": {"HSE06": 0.02, "r²SCAN": 0.03}, "at the conduction edge, where HSE06 gives that the charge +1": {"HSE06": 0.02, "r²SCAN": 0.03}}}, "reaction_energy_at_mid-gap_eV": {"exchanging atoms with H₂ molecules": {"HSE06": -1.96, "HISS": -2.07, "r²SCAN": -1.56}}, "effect on the gap of amorphous InGaZnO₄": {"bare, it is neutral across the gap; with the passivant, it has the charge +1 across the gap, as a fixed charge or an ionised donor": ["HSE06", "HISS", "r²SCAN"]}, "lowest_held_charges_as_the_Fermi_level_rises_through_that_gap": {"bare": {"HSE06": ["0"], "HISS": ["0"], "TASK": ["0"], "r²SCAN": ["0"]}, "passivated": {"HSE06": ["+1"], "HISS": ["+1"], "r²SCAN": ["+1"]}}, "charge_transition_levels_eV": {"bare": "No deep level was found.", "passivated": "No deep level was found."}, "agreement_of_the_functionals": {"spread_of_the_binding_energy_at_mid-gap": "0.44 eV, or 10% of HSE06's binding energy", "all_give_the_reaction_with_the_elements_one_sign": true, "all_give_one_effect_on_the_gap": true}, "bare_at_mid-gap_in_HSE06": [{"charge": "0", "net_spin_moment_mu_B": 0, "atoms": [{"atom": "Al246", "bonds_angstrom": {"O189": 1.795, "O214": 1.8, "O208": 1.86, "O69": 1.875, "O68": 2.102}, "iao_charge": 1.25}], "new_bonds_angstrom": {"O68–Al246": 2.1, "O69–Al246": 1.87, "O189–Al246": 1.8, "O208–Al246": 1.86, "O214–Al246": 1.8}, "largest_move_of_a_host_atom_angstrom": {"within 5 Å": 0.1, "beyond": 0.03}, "included_correction_for_periodic_images_eV": 0.0}], "passivated_in_HSE06": [{"charge": "+1", "net_spin_moment_mu_B": 0, "atoms": [{"atom": "Al246", "bonds_angstrom": {"O208": 1.762, "O214": 1.77, "O189": 1.782, "O69": 1.832}, "bond_angles_degrees": [100.8, 102.8, 105.4, 106.2, 113.2, 126.6], "iao_charge": 1.27}, {"atom": "H247", "bonds_angstrom": {"O68": 1.018}, "iao_charge": 0.36}, {"atom": "Zn60", "bonds_angstrom": {"O106": 1.897, "O88": 1.925, "O98": 2.006, "O68": 2.14}, "bond_angles_degrees": [78.7, 84.0, 111.5, 119.0, 124.8, 126.0], "iao_charge": 1.49, "iao_charge_in_the_clean_stack": 1.5}, {"atom": "O62", "bonds_angstrom": {"Ga16": 1.829, "Zn54": 2.003, "Zn45": 2.038}, "bond_angles_degrees": [101.1, 108.6, 127.7], "iao_charge": -1.07, "iao_charge_in_the_clean_stack": -1.12}], "new_bonds_angstrom": {"O68–H247": 1.02, "O69–Al246": 1.83, "O189–Al246": 1.78, "O208–Al246": 1.76, "O214–Al246": 1.77}, "broken_bonds_angstrom": {"Zn60–O62": 3.18}, "largest_move_of_a_host_atom_angstrom": {"within 5 Å": 0.83, "beyond": 0.21}, "included_correction_for_periodic_images_eV": 0.02, "near_atoms_angstrom": {"Al246": [1.31, -0.37, 0.68], "H247": [-1.31, 0.37, -0.68], "O68": [-0.64, 0.06, -1.38], "O214": [0.4, 1.07, 1.16], "O69": [0.61, -2.01, 0.25], "O189": [2.18, 0.08, -0.8], "Ga16": [-1.24, 1.97, 1.13], "O62": [-2.43, 0.98, 0.15], "In40": [-0.52, -2.04, -1.58], "In38": [1.04, 1.21, -2.22], "O224": [-2.23, -2.05, 0.68], "O208": [2.54, -0.84, 1.85], "Zn54": [-3.05, -0.35, 1.52], "O72": [0.13, -2.04, 2.94], "Zn60": [-2.08, 0.34, -2.94], "O98": [-0.63, 1.6, -3.51], "Ga17": [3.95, 0.52, -0.47], "O88": [-1.83, -1.55, -3.23], "Ga19": [1.96, -2.34, 2.74], "Zn45": [-3.58, 2.26, -0.95], "O106": [-3.74, 1.23, -2.74]}}], "hydrogen's_vibrations_in_r²SCAN": {"charge": "+1", "stretches_with_only_that_bond's_atoms_moving_per_cm": [{"bond": "O68–H247", "length_angstrom": 1.03, "with_H": {"harmonic": 2450}, "with_D": {"harmonic": 1783}}], "harmonic_modes_of_its_H_with_all_other_atoms_held_per_cm": [1045, 1169, 2386], "their_zero_point_energy_eV": {"H": 0.285, "D": 0.202}}, "higher_forms_with_the_passivant": {"charge +1": {"r²SCAN": [{"eV_higher": 0.22, "net_spin_moment_mu_B": 0, "new_bonds_angstrom": {"In28–O212": 2.23, "Zn53–O223": 2.07, "O68–Al246": 2.08, "O69–Al246": 1.89, "O83–H247": 0.99, "O189–Al246": 1.8, "O208–Al246": 1.87, "O214–Al246": 1.81}, "broken_bonds_angstrom": {"In27–O221": 2.71, "In28–O223": 3.02, "Zn53–O83": 2.85}}, {"eV_higher": 0.39, "net_spin_moment_mu_B": 0, "new_bonds_angstrom": {"O68–Al246": 1.97, "O69–Al246": 1.84, "O189–Al246": 1.78, "O208–Al246": 1.85, "O214–Al246": 1.91, "O214–H247": 0.98}}, {"eV_higher": 0.47, "net_spin_moment_mu_B": 0, "new_bonds_angstrom": {"Ga9–O231": 2.23, "O68–H247": 1.03, "O114–Al246": 1.84, "O189–Al246": 1.78, "O208–Al246": 1.73, "O214–Al246": 1.73}, "broken_bonds_angstrom": {"Ga17–O114": 2.62, "Zn60–O62": 3.19}}, {"eV_higher": 0.57, "net_spin_moment_mu_B": 0, "new_bonds_angstrom": {"O68–Al246": 2.21, "O69–Al246": 1.87, "O189–Al246": 1.8, "O208–Al246": 1.84, "O214–Al246": 1.79, "O224–H247": 0.97}, "broken_bonds_angstrom": {"Zn44–O89": 2.58}}, {"eV_higher": 0.91, "net_spin_moment_mu_B": 0, "new_bonds_angstrom": {"O68–Al246": 2.06, "O69–Al246": 1.86, "O189–Al246": 1.9, "O189–H247": 0.98, "O208–Al246": 1.84, "O214–Al246": 1.78}, "broken_bonds_angstrom": {"Zn55–O227": 2.38}}]}}, "charges_tried_and_not_held_with_the_passivant": {"r²SCAN": {"0": "an electron lay in the stack's own empty states, wholly or in part"}}, "run_times": ["r²SCAN relaxation in our DFT code, 55 runs (245 to 246 atoms): 71 to 609 s each on 16 vCPUs (AMD EPYC, Intel Xeon).", "search of the defect's forms with the learned potential PET-MAD, 6 runs (245 to 246 atoms): 286 to 554 s each on 16 vCPUs (AMD EPYC, Intel Xeon).", "r²SCAN single point with a search for lower states in our DFT code, 7 runs (245 to 246 atoms): 120 to 264 s each on 16 vCPUs (AMD EPYC, Intel Xeon).", "r²SCAN rough single points on the proposed forms in our DFT code, 13 runs (245 to 246 atoms): 55 to 307 s each on 16 vCPUs (AMD EPYC, Intel Xeon).", "relaxations with a learned potential, and not DFT, 10 runs (245 to 246 atoms): 7 to 17 s each on one shared H100.", "HSE06 relaxation in our DFT code, 8 runs (245 to 246 atoms): 16 to 69 s each on one H200.", "HSE06 single point with a search for lower states in our DFT code, 4 runs (245 to 246 atoms): 33 to 39 s each on one H200.", "HSE06 relaxation in our DFT code (245 atoms): 265 s on 16 vCPUs (AMD EPYC).", "HISS single point with a search for lower states in our DFT code, 3 runs (245 to 246 atoms): 55 to 61 s each on one H200.", "TASK single point with a search for lower states in our DFT code, 2 runs (245 atoms): 119 to 160 s each on 16 vCPUs (AMD EPYC).", "r²SCAN displacements of hydrogen in our DFT code (246 atoms): 486 s on 16 vCPUs (Intel Xeon).", "HSE06 relaxation in our DFT code (246 atoms): 61 s on one H100.", "HSE06 single point with a search for lower states in our DFT code (246 atoms): 37 s on one H100."]}